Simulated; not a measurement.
{"material": "amorphous Al₆₇Hf₃₃ oxide", "family": "amorphous high-κ oxides", "design": {"base": "Al", "second": "Hf", "second_percent": 33, "third": null, "third_percent": 0, "fourth": null, "fourth_percent": 0, "nitrogen": 0}, "nominal_atomic_percent": {"Al": 25.14, "Hf": 12.38, "O": 62.48}, "method": "One cell of this glass, which learned potentials quenched from the melt and DFT then relaxed. One cell's values scatter about the glass's. Springs kept the hot anions from pairing. So fast a quench leaves more disorder than a real glass has, and the composition may really crystallise or unmix. VASP then calculated the cells in r²SCAN+rVV10 at one k-point, without spin. A cell counts as relaxed if no force is over 0.15 eV/Å. A learned potential proposes how the ions follow a strain or a field, and directions in which it slides are pinned. That can leave one cell's modulus a fifth too high. The moduli are Voigt's averages, an upper bound. Neighbours are counted within 1.32 times the cation's usual distance to its three nearest anions, and their means are over the cations. The mean bond length averages each kind of bond's median. The formation energy is from the elements' crystals and molecules, whose runs had their own cutoff and k-meshes, with no correction. The electrons' responses are plain r²SCAN's. The spectrum is of independent electrons on a finer mesh, with the empty bands raised by HSE06's shift. Tauc's line is fitted where α is 30,000 to 200,000 per cm, and no gap is given where it ends well below the cells' lowest transitions. The index is at 633 nm, from ε∞ in a finite field, with that spectrum's dispersion.", "check_against_measurements": {"summary": "Against measurements on dense films and bulk glasses of oxides and oxynitrides, this method's mean error, and its root-mean-square error in a change, were: density 1% low and 5% (45 cases); Young's modulus 18% low and 21% (29 cases); index 1% high and 3% (34 cases); dielectric constant κ 3% low and 37% (76 cases); Tauc gap 13% low and 23% (31 cases, and 1 with no value). Over amorphous materials of all sorts, they were 1% high and 2% for 50 bond lengths, and 1% high and 13% for 53 coordination numbers. No formation energy or thermal conductivity was compared.", "properties": {"density": {"bar": "met", "least_change_taken_as_resolved": "12%"}, "Young's modulus": {"bar": "missed, with an error in a change of 21% (23% among films), against a bar of 11% and 64% for predicting no change", "least_change_taken_as_resolved": "26%"}, "refractive index": {"bar": "missed, with an error in a change of 4.1% among films, against a bar of 3.5% and 19% for predicting no change", "least_change_taken_as_resolved": "7%"}, "dielectric constant κ": {"bar": "missed, with an error in a change of 37% (45% among films), against a bar of 15% and 90% for predicting no change", "least_change_taken_as_resolved": "57%"}, "Tauc gap": {"bar": "missed, with an error in a change of 23%, against a bar of 9% and 39% for predicting no change", "least_change_taken_as_resolved": "26%"}, "mean bond length": {"bar": "missed, with an error in a change of 2.7% among films, against a bar of 2% and 22% for predicting no change", "least_change_taken_as_resolved": "4%"}, "mean coordination number": {"bar": "missed, with an error in a change of 13% (15% among films), against a bar of 10% and 69% for predicting no change", "least_change_taken_as_resolved": "17%"}}}, "atoms_in_the_cell": {"Al": 24, "Hf": 12, "O": 60}, "density_g_per_cm3": 5.868, "youngs_modulus_gpa": 166.527, "mean_coordination": 5.25, "mean_bond_length_angstrom": 1.924, "formation_energy_ev_per_atom": -3.417, "static_dielectric_constant": 12.11, "refractive_index": 1.85, "tauc_gap_ev": 5.981, "bulk_modulus_gpa": 134.843, "shear_modulus_gpa": 64.337, "electronic_dielectric_constant": 3.354, "hse06_gap_between_levels_at_gamma_ev": 5.763, "failures": [], "structure_from_the_learned_potential": {"cubic_cell_side_angstrom": 10.233, "positions_angstrom": {"Al": [[0.275, 4.782, 6.04], [5.517, 2.261, 4.225], [10.221, 5.158, 9.306], [3.502, 3.702, 5.953], [8.336, 7.609, 10.126], [7.857, 5.642, 4.846], [1.374, 6.922, 7.651], [2.466, 4.258, 9.048], [6.562, 6.677, 2.587], [5.779, 9.877, 7.815], [1.034, 3.47, 1.618], [2.167, 5.391, 3.911], [1.428, 7.777, 0.107], [2.734, 2.08, 3.237], [5.673, 9.23, 0.76], [1.393, 1.887, 5.825], [2.891, 0.984, 0.279], [0.386, 1.856, 8.731], [1.231, 9.701, 7.776], [5.494, 2.131, 1.33], [7.398, 7.419, 6.831], [6.71, 3.569, 6.643], [0.034, 7.646, 5.177], [4.773, 2.404, 8.405]], "Hf": [[4.024, 7.481, 8.665], [8.37, 4.384, 1.363], [4.518, 6.9, 5.607], [6.763, 5.459, 8.848], [8.451, 0.572, 6.963], [8.949, 2.427, 4.293], [7.308, 10.079, 3.444], [3.869, 5.628, 1.217], [3.268, 8.576, 2.4], [0.568, 0.006, 2.826], [8.016, 0.924, 0.269], [3.792, 10.184, 5.462]], "O": [[2.006, 8.403, 8.73], [3.904, 9.969, 1.026], [3.033, 6.608, 7.073], [1.839, 1.754, 1.596], [2.792, 4.057, 0.551], [0.674, 8.256, 6.689], [0.871, 6.071, 4.904], [3.565, 5.207, 4.972], [4.482, 2.425, 2.751], [8.918, 0.427, 2.213], [7.136, 0.777, 8.606], [2.673, 6.531, 2.68], [5.547, 0.48, 4.511], [9.612, 1.92, 10.157], [0.118, 4.797, 0.874], [0.71, 1.639, 4.185], [0.065, 5.697, 7.497], [7.888, 7.153, 8.487], [3.176, 7.46, 0.447], [5.438, 5.245, 2.199], [8.678, 0.337, 4.889], [7.715, 2.273, 6.183], [4.8, 1.045, 7.291], [0.891, 3.561, 8.856], [3.811, 8.349, 4.422], [9.131, 4.268, 5.092], [4.397, 8.839, 6.871], [2.019, 0.319, 6.42], [6.199, 6.467, 4.627], [2.724, 0.159, 3.464], [8.617, 7.133, 5.532], [1.898, 0.89, 9.054], [7.407, 8.241, 3.095], [8.49, 4.622, 9.449], [5.316, 3.395, 5.576], [9.839, 10.198, 8.328], [9.597, 3.152, 2.49], [4.418, 1.98, 10.101], [10.034, 7.213, 10.063], [4.83, 5.807, 9.593], [0.41, 8.68, 3.876], [7.051, 2.81, 0.809], [7.13, 2.305, 3.523], [6.266, 0.512, 1.604], [7.941, 5.464, 3.057], [7.568, 9.103, 0.327], [5.278, 8.964, 9.266], [7.366, 6.324, 0.717], [3.525, 3.548, 7.797], [3.223, 2.098, 5.042], [2.026, 3.834, 3.094], [7.114, 9.189, 6.777], [1.635, 3.685, 5.973], [1.399, 9.053, 1.377], [10.187, 1.922, 6.904], [5.206, 7.916, 1.909], [6.119, 3.541, 8.291], [7.369, 5.181, 6.666], [5.675, 6.802, 7.369], [1.814, 5.932, 9.187]]}}, "structure_relaxed_by_dft": {"cubic_cell_side_angstrom": 10.2, "positions_angstrom": {"Al": [[0.272, 4.773, 6.038], [5.514, 2.264, 4.212], [10.183, 5.165, 9.28], [3.502, 3.695, 5.938], [8.303, 7.576, 10.088], [7.849, 5.631, 4.811], [1.353, 6.922, 7.624], [2.464, 4.242, 9.014], [6.541, 6.643, 2.566], [5.746, 9.814, 7.779], [1.053, 3.463, 1.595], [2.153, 5.371, 3.909], [1.419, 7.746, 0.113], [2.722, 2.071, 3.236], [5.65, 9.184, 0.757], [1.394, 1.885, 5.815], [2.884, 0.979, 0.278], [0.367, 1.87, 8.706], [1.218, 9.692, 7.77], [5.471, 2.117, 1.328], [7.368, 7.348, 6.788], [6.711, 3.577, 6.621], [0.044, 7.643, 5.152], [4.779, 2.383, 8.372]], "Hf": [[3.984, 7.433, 8.647], [8.36, 4.341, 1.353], [4.503, 6.884, 5.595], [6.722, 5.446, 8.842], [8.408, 0.553, 6.936], [8.934, 2.416, 4.287], [7.281, 10.041, 3.429], [3.842, 5.591, 1.233], [3.244, 8.544, 2.399], [0.568, 0.026, 2.799], [7.987, 0.921, 0.257], [3.78, 10.153, 5.44]], "O": [[1.991, 8.389, 8.709], [3.893, 9.934, 1.02], [2.995, 6.605, 7.025], [1.83, 1.734, 1.594], [2.752, 4.02, 0.553], [0.642, 8.263, 6.678], [0.871, 6.059, 4.905], [3.564, 5.191, 4.953], [4.468, 2.407, 2.747], [8.883, 0.434, 2.196], [7.082, 0.767, 8.568], [2.645, 6.511, 2.677], [5.54, 0.487, 4.501], [9.571, 1.961, 10.139], [0.131, 4.794, 0.874], [0.725, 1.641, 4.17], [0.052, 5.7, 7.483], [7.854, 7.127, 8.453], [3.158, 7.428, 0.461], [5.416, 5.202, 2.213], [8.665, 0.321, 4.87], [7.691, 2.262, 6.161], [4.777, 1.029, 7.255], [0.883, 3.569, 8.805], [3.804, 8.327, 4.406], [9.106, 4.259, 5.079], [4.384, 8.794, 6.844], [2.012, 0.319, 6.406], [6.194, 6.459, 4.619], [2.724, 0.17, 3.453], [8.605, 7.119, 5.494], [1.886, 0.905, 9.023], [7.388, 8.206, 3.057], [8.466, 4.611, 9.423], [5.313, 3.395, 5.563], [9.786, 10.189, 8.337], [9.586, 3.137, 2.483], [4.407, 1.971, 10.064], [10.0, 7.166, 10.008], [4.79, 5.756, 9.582], [0.47, 8.653, 3.851], [7.021, 2.793, 0.793], [7.119, 2.303, 3.5], [6.245, 0.502, 1.593], [7.927, 5.44, 3.034], [7.539, 9.07, 0.318], [5.251, 8.907, 9.236], [7.32, 6.298, 0.707], [3.535, 3.542, 7.774], [3.221, 2.093, 5.036], [2.03, 3.819, 3.085], [7.08, 9.128, 6.743], [1.635, 3.68, 5.964], [1.384, 9.036, 1.353], [10.141, 1.913, 6.871], [5.178, 7.868, 1.903], [6.115, 3.529, 8.263], [7.36, 5.194, 6.636], [5.63, 6.745, 7.366], [1.84, 5.924, 9.148]]}}, "run_times": ["melt and quench on the learned potential PET-MAD-S 1.6 (with VASP's single points, to correct its pressure), 6 runs (96 to 104 atoms): 6,363 to 7,626 s each on 4 vCPUs (AMD EPYC).", "r²SCAN+rVV10 relaxation in VASP, 6 runs (96 to 104 atoms): 245 to 348 s each on 16 vCPUs (AMD EPYC, Intel Xeon).", "r²SCAN response to a field in VASP, 4 runs (96 to 104 atoms): 639 to 1,336 s each on 16 vCPUs (AMD EPYC, Intel Xeon).", "r²SCAN+rVV10 force constants in VASP, 4 runs (96 to 104 atoms): 453 to 756 s each on 16 vCPUs (AMD EPYC, Intel Xeon).", "r²SCAN+rVV10 elastic constants in VASP, 6 runs (96 to 104 atoms): 577 to 1,031 s each on 16 vCPUs (AMD EPYC, Intel Xeon).", "HSE06 levels in VASP, 4 runs (96 to 104 atoms): 126 to 203 s each on 16 vCPUs (AMD EPYC).", "r²SCAN optical spectrum in VASP, 4 runs (96 to 104 atoms): 306 to 598 s each on 16 vCPUs (AMD EPYC, Intel Xeon)."]}